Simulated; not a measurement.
{"formula": "Na4LiBr5", "space_group": "C2/m", "property": "refractive index and optical absorption", "method": {"name": "r²SCAN+rVV10 by independent particles, moved to HSE06's gap, without excitons, local fields, phonons or spin–orbit coupling", "program": "dft", "known_error": "In our tests on 54 crystals with direct gaps over 1.2 eV, it missed the refractive index measured below the gap by 3% on average, while Abbe numbers were about a quarter too high, and absorption near the edge was often only half the measured."}, "notes": ["The onsets rest on HSE06's gap, which is too narrow in such halides, and leave out excitons, which lower a real edge and so take back part of that error. In our tests on five, that gap lay from 1.5 eV under the measured edge of absorption to 0.3 above it.", "The remaining notes are on the crystal's structure and ground state.", "The gap of a halide in r²SCAN+rVV10 is typically 25 to 35% too narrow, by our tests."], "caution": "Some of these results are doubtful; see the notes after them.", "structure": {"cell": {"a": 13.646, "b": 4.102, "c": 10.085, "beta": 119.55}, "sites": [["Na", "4i", 0.1977, 0, 0.8042], ["Na", "4i", 0.3973, 0, 0.5992], ["Li", "2a", 0, 0, 0], ["Br", "2c", 0, 0, 0.5], ["Br", "4i", 0.1962, 0, 0.2904], ["Br", "4i", 0.4068, 0, 0.0941]], "relaxed_in": "r²SCAN+rVV10", "starting_structure": "a calculated one from the Alexandria database"}, "values": {"refractive_index_at_long_wavelengths": 1.71, "electronic_permittivity": 2.94, "refractive_index_at_589_nm": 1.74, "birefringence_at_long_wavelengths": 0.0, "birefringence_at_589_nm": 0.0, "abbe_number": 37, "onset_of_direct_absorption_at_1_per_μm_eV": 5.59, "onset_above_band_gap_eV": 0.01, "onset_of_direct_absorption_at_10_per_μm_eV": 6.32, "direct_absorption_at_589_nm_per_μm": 0, "efficiency_of_an_ideal_solar_cell_0.5_μm_thick_by_direct_absorption_percent": 0.0}, "ground_state": {"method": "r²SCAN+rVV10", "program": "dft", "energy_above_hull_meV_per_atom": 8, "magnetic_order": "none"}, "notes_on_the_results": {"notes": ["Every transition is moved up by 0.49 eV, which makes the least direct gap 5.58 eV, as in HSE06. That is also its band gap.", "The transition across r²SCAN+rVV10's least direct gap, at Γ, is allowed: its Kane energy 2|p|²/m is 10.80 eV, as a mean over polarisations. That is summed over the 3 transitions within about 0.03 eV of the lowest.", "The polarisations' onsets lie close together: their spread, from where one reaches 1 per μm to where all do, is 0.01 eV.", "Up to 13 eV, the mean ε₂, smoothed by 0.1 eV, has peaks of 6.9 at 8.8 eV and 6.1 at 10.5 eV.", "Spin–orbit coupling, which is left out, narrows the least direct gap by 0.18 eV, and may move the onsets by as much."]}, "run_times": {"this_property": ["HSE06 single point (10 atoms, 24 k-points): 12 s on 16 vCPUs (Intel Xeon).", "r²SCAN+rVV10 single point with independent-particle optics (10 atoms, 81 k-points, 83 bands, k·p interpolation between the k-points): 79 s on 4 vCPUs (Intel Xeon).", "r²SCAN+rVV10 single point with independent-particle optics (10 atoms, 81 k-points, 1 k-point for the optics, 26 empty bands): 31 s on 4 vCPUs (Intel Xeon).", "Together these used 11 vCPU-minutes."]}}